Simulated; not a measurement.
{"formula": "Cd2NiTeO6", "space_group": "P2_1/c", "property": "effective masses", "method": {"name": "r²SCAN+U without spin–orbit coupling or phonons, as the bare bands' conductivity masses, averaged over each edge's carriers at 300 K", "program": "The DFT code and BoltzTraP2 26.3.1"}, "notes": ["A carrier's mass is the harmonic mean over directions.", "The distance to the next band is the least at one k-point, among the states within 0.1 eV of the edge.", "The masses are averaged over magnetic domains.", "The moments are held in their order, which a real crystal may have lost at 300 K. Another order, even of nearly the same energy, can halve or double a heavy mass.", "These masses can depend strongly on the U, and with the same U two codes differed by a quarter in one of our tests. Real carriers in such a crystal may hop as small polarons, which are left out.", "The remaining notes are on the crystal's structure and ground state.", "In our tests on oxides of divalent Mn or Ni, the gap in r²SCAN with a U was mostly too narrow, by up to 1.8 eV.", "r²SCAN+U can choose the wrong magnetic order, or give one to a crystal that really has none."], "caution": "Some of these results are doubtful; see the notes after them.", "structure": {"cell": {"a": 5.38, "b": 5.49, "c": 9.4, "beta": 124.59}, "sites": [["Cd", "4e", 0.2339, 0.0465, 0.747], ["Ni", "2a", 0, 0, 0], ["Te", "2d", 0.5, 0, 0.5], ["O", "4e", 0.1581, 0.194, 0.448], ["O", "4e", 0.2521, 0.7123, 0.4392], ["O", "4e", 0.368, 0.0434, 0.2615]], "relaxed_in": "r²SCAN+U (U = 2.4 eV on Ni)", "starting_structure": "a calculated one from the Alexandria database"}, "values": {"electron_mass_mₑ": 0.25, "electron_masses_by_direction_mₑ": {"at 15° from a": 0.26, "across that direction": 0.25}, "electron_density_of_states_mass_mₑ": 0.25, "effective_density_of_conduction_states_at_300_K_per_cm3": 3.1e+18, "distance_to_the_next_conduction_band_of_its_spin_eV": 1.38, "hole_mass_mₑ": 3.0, "hole_masses_by_direction_mₑ": {"along b": 2.3, "at 4° from a": 2.4, "at 4° from the normal to the ab plane": 7.7}, "hole_density_of_states_mass_mₑ": 3.9, "effective_density_of_valence_states_at_300_K_per_cm3": 1.9e+20, "distance_to_the_next_valence_band_of_its_spin_eV": 0.0}, "ground_state": {"method": "r²SCAN+U", "program": "dft", "energy_above_hull_meV_per_atom": 9, "magnetic_order": "antiferromagnetic"}, "notes_on_the_results": {"notes": ["The magnetic cell is twice as large as the crystal's primitive cell. That folds the bands, so the next band can be the same one, brought from another wavevector."], "on_the_method": {"known_error": "We have no test on magnets or on bands as narrow as its holes', whose masses depend strongly on the functional and the U, and whose real carriers often hop as small polarons."}}, "run_times": {"this_property": ["r²SCAN+U single point with band energies, 7 runs (40 atoms, 96 k-points, spin-polarised): from 1.8 min (bands at 68 k-points) to 5.5 min (bands at 160 k-points) on 16 vCPUs, summing to 23 min.", "BoltzTraP2, band interpolation and Boltzmann transport (40 atoms, 22 bands, 596 irreducible k-points): 12 s on 4 vCPUs (Intel Xeon).", "Together these used 6.2 vCPU-hours."]}}